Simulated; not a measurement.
{"material": "monolayer WSSe (Se side down) on ZrTe₂", "family": "contacts to monolayer semiconductors", "design": {"channel": "Se-down-WSSe", "contact": "ZrTe2", "face": null}, "system": "monolayer WSSe (Se side down) on ZrTe₂", "channel": "WSSe (Se side down)", "contact": "ZrTe₂", "contact_structure": "1T", "contact_face": "(0001)", "method": "One unstrained sheet on a slab of the contact, relaxed in r²SCAN+rVV10 by our DFT code, with 0.1 eV of Gaussian smearing, from a structure that the learned potential PET-MAD had chosen and relaxed. The free sheet's HSE06 band edges, with spin–orbit shifts from r²SCAN in VASP, are placed by the electrostatic potential at the sheet's innermost atoms. The values are the cells' weighted mean.", "check_against_measurements": {"summary": "Against published spectra of 18 monolayers on clean conductors (such as those of Bruix et al.), hole barriers were 0.20 eV off (root mean square, and 0.64 at worst), and the change from one channel to another 0.13 eV off, while three monolayer transistors' electron barriers (Xing et al. and Liu et al.) were 0.16 to 0.63 eV under the calculated ones. The change from one contact to another is much less sure: in those spectra it was 0.23 eV off, no better than predicting no change (0.20), and in devices, mostly of thicker flakes that were calculated as one sheet, it was 0.34 eV off against 0.42, a gain that rests on one laboratory's series, with only 5 of 14 large calculated changes measured at half their size or more. One more measured contact gave no result, as its relaxation didn't settle. A later comparison, with one spectrum each of MoSSe, WSSe, PtTe₂, phosphorene, arsenene and PbI₂ (such as that of Sakano et al.), was worse: their hole barriers were 0.38 eV off (0.73 for phosphorene), and a change of channel 0.41 eV, against 0.73 for predicting none. Beyond those, only the dichalcogenides of Mo and W, PtSe₂, InSe and GaSe were compared. The other properties, the metallic compounds and most of the other contacts weren't.", "properties": {"electron barrier": {"bar": "missed, with an error of 0.23 eV in a change of contact in spectra, against 0.20 for predicting no change, though it met the bar in devices and, over all the spectra, for a change of channel", "least_change_taken_as_resolved": "0.45 eV"}, "hole barrier": {"bar": "missed, with an error of 0.23 eV in a change of contact in spectra, against 0.20 for predicting no change, though it met the bar in devices and, over all the spectra, for a change of channel", "least_change_taken_as_resolved": "0.45 eV"}}, "failed": {"a barrier's change between two contacts, against spectra": "an error in a change of 0.23 eV, against a bar of 0.40 and 0.20 for predicting no change, though it beat that against devices"}}, "limits": "This is an ideal, clean and static contact to an undoped sheet, unlike a metal that is evaporated straight onto one. The free sheet's edges are moved rigidly, which leaves out the contact's screening of the gap and the mixing of their states. Barriers read from transistors can be far lower. Only pure Fe, Co and Ni have spin, and no charge density wave is looked for, though a contact's free top layer can relax into one. The sheet can shift one thin slab's work function by up to about 0.3 eV.", "notes": ["its edges are moved with the potential at its middle, so once carriers enter a band that lies on one side, the barriers can be off by about 0.3 eV"], "definitions": "The electron barrier is the sheet's conduction edge less the Fermi level, and the hole barrier the Fermi level less its valence edge. The spacing is between the two facing planes of atoms. The work of separation parts the two without letting either relax.", "free_sheet": {"structure": "Janus 2H", "lattice_A": [3.233, 3.233], "ionisation_energy_eV": 5.216, "electron_affinity_eV": 3.286}, "values": {"electron_barrier_eV": 1.633, "hole_barrier_eV": 0.297, "work_function_of_slab_underside_eV": 5.033, "vacuum_level_change_on_adding_sheet_eV": 0.609, "rigid_work_of_separation_J_per_m2": 0.269, "spacing_between_outer_planes_A": 3.604}, "cells": [{"contact_thickness": "2 layers", "contact_strains": [-0.0265, -0.0265], "area_A2": 117.67, "weight": 0.421, "values": {"electron_barrier_eV": 1.576, "hole_barrier_eV": 0.354, "work_function_of_slab_underside_eV": 4.978, "vacuum_level_change_on_adding_sheet_eV": 0.608, "rigid_work_of_separation_J_per_m2": 0.277, "spacing_between_outer_planes_A": 3.612}, "largest_force_eV_per_A": 0.008, "structure_from_learned_potential": {"cell_A": [[-3.233, 11.199, 0.0], [-8.082, -8.4, 0.0], [0.0, 0.0, 31.586]], "symbols": ["W", "S", "Se", "W", "S", "Se", "W", "S", "Se", "W", "S", "Se", "W", "S", "Se", "W", "S", "Se", "W", "S", "Se", "W", "S", "Se", "W", "S", "Se", "W", "S", "Se", "W", "S", "Se", "W", "S", "Se", "W", "S", "Se", "Te", "Te", "Te", "Te", "Te", "Te", "Te", "Te", "Te", "Zr", "Zr", "Zr", "Zr", "Zr", "Zr", "Zr", "Zr", "Zr", "Te", "Te", "Te", "Te", "Te", "Te", "Te", "Te", "Te", "Te", "Te", "Te", "Te", "Te", "Te", "Te", "Te", "Te", "Zr", "Zr", "Zr", "Zr", "Zr", "Zr", "Zr", "Zr", "Zr", "Te", "Te", "Te", "Te", "Te", "Te", "Te", "Te", "Te"], "positions_A": [[-16.469, -4.165, 23.048], [-16.467, -2.302, 24.586], [-16.469, -2.29, 21.366], [-18.088, -1.367, 23.064], [-18.093, 0.506, 24.586], [-18.09, 0.492, 21.366], [-19.71, 1.432, 23.048], [-19.708, 3.304, 24.569], [-19.704, 3.293, 21.343], [-14.854, -1.36, 23.053], [-14.852, 0.508, 24.578], [-14.866, 0.505, 21.356], [-16.477, 1.438, 23.053], [-16.474, 3.308, 24.571], [-16.478, 3.296, 21.344], [-18.092, 4.235, 23.037], [-18.084, 6.1, 24.57], [-18.087, 6.106, 21.343], [-13.24, 1.437, 23.038], [-13.242, 3.301, 24.568], [-13.235, 3.303, 21.342], [-14.858, 4.234, 23.035], [-14.859, 6.099, 24.568], [-14.85, 6.1, 21.338], [-16.47, 7.036, 23.036], [-16.467, 8.9, 24.571], [-16.477, 8.909, 21.345], [-10.007, 1.434, 23.034], [-10.005, 3.296, 24.571], [-9.995, 3.307, 21.345], [-11.62, 4.231, 23.044], [-11.629, 6.095, 24.581], [-11.609, 6.099, 21.359], [-13.24, 7.03, 23.044], [-13.246, 8.9, 24.572], [-13.235, 8.892, 21.346], [-14.857, 9.836, 23.036], [-14.855, 11.702, 24.565], [-14.858, 11.702, 21.336], [-2.149, 7.481, 17.701], [-4.848, 4.669, 17.707], [-1.084, 3.751, 17.7], [-7.54, 1.871, 17.706], [-3.76, 0.94, 17.707], [-0.002, 0.004, 17.702], [-6.452, -1.852, 17.689], [-5.912, 8.397, 17.698], [-8.626, 5.596, 17.691], [-2.699, 5.291, 15.88], [-5.387, 2.482, 15.885], [-1.616, 1.556, 15.881], [-8.08, -0.312, 15.877], [-4.299, -1.249, 15.879], [-3.769, 9.017, 15.873], [-7.008, -4.045, 15.882], [-6.467, 6.212, 15.881], [-9.164, 3.412, 15.878], [-8.619, -2.486, 14.056], [-3.231, 3.115, 14.058], [-7.54, -6.218, 14.056], [-5.918, 0.314, 14.057], [-2.148, -0.616, 14.053], [-9.693, 1.245, 14.049], [-4.845, -3.421, 14.058], [-4.31, 6.844, 14.052], [-7.0, 4.041, 14.058], [-2.155, 7.466, 10.648], [-4.85, 4.666, 10.648], [-1.078, 3.733, 10.648], [-7.544, 1.867, 10.648], [-3.772, 0.933, 10.648], [0.0, 0.0, 10.648], [-6.466, -1.867, 10.648], [-5.927, 8.4, 10.648], [-8.621, 5.6, 10.648], [-2.694, 5.289, 8.826], [-5.388, 2.489, 8.826], [-1.616, 1.556, 8.826], [-8.082, -0.311, 8.826], [-4.311, -1.244, 8.826], [-3.772, 9.022, 8.826], [-7.005, -4.044, 8.826], [-6.466, 6.222, 8.826], [-9.16, 3.422, 8.826], [-8.621, -2.489, 7.0], [-3.233, 3.111, 7.0], [-7.544, -6.222, 7.0], [-5.927, 0.311, 7.0], [-2.155, -0.622, 7.0], [-9.699, 1.244, 7.0], [-4.85, -3.422, 7.0], [-4.311, 6.844, 7.0], [-7.005, 4.044, 7.0]]}, "structure_after_dft": {"cell_A": [[-3.233, 11.199, 0.0], [-8.082, -8.4, 0.0], [0.0, 0.0, 31.586]], "symbols": ["W", "S", "Se", "W", "S", "Se", "W", "S", "Se", "W", "S", "Se", "W", "S", "Se", "W", "S", "Se", "W", "S", "Se", "W", "S", "Se", "W", "S", "Se", "W", "S", "Se", "W", "S", "Se", "W", "S", "Se", "W", "S", "Se", "Te", "Te", "Te", "Te", "Te", "Te", "Te", "Te", "Te", "Zr", "Zr", "Zr", "Zr", "Zr", "Zr", "Zr", "Zr", "Zr", "Te", "Te", "Te", "Te", "Te", "Te", "Te", "Te", "Te", "Te", "Te", "Te", "Te", "Te", "Te", "Te", "Te", "Te", "Zr", "Zr", "Zr", "Zr", "Zr", "Zr", "Zr", "Zr", "Zr", "Te", "Te", "Te", "Te", "Te", "Te", "Te", "Te", "Te"], "positions_A": [[-16.466, -4.161, 22.966], [-16.462, -2.299, 24.508], [-16.469, -2.285, 21.287], [-18.086, -1.365, 22.986], [-18.091, 0.509, 24.508], [-18.09, 0.494, 21.288], [-19.707, 1.436, 22.968], [-19.705, 3.309, 24.487], [-19.706, 3.296, 21.257], [-14.85, -1.358, 22.974], [-14.85, 0.511, 24.499], [-14.866, 0.507, 21.273], [-16.475, 1.44, 22.973], [-16.472, 3.314, 24.487], [-16.48, 3.296, 21.256], [-18.089, 4.24, 22.953], [-18.078, 6.104, 24.485], [-18.088, 6.111, 21.253], [-13.238, 1.439, 22.957], [-13.242, 3.304, 24.484], [-13.234, 3.302, 21.252], [-14.856, 4.236, 22.949], [-14.856, 6.099, 24.481], [-14.849, 6.102, 21.247], [-16.467, 7.039, 22.95], [-16.461, 8.901, 24.489], [-16.474, 8.914, 21.259], [-10.004, 1.437, 22.953], [-10.002, 3.299, 24.49], [-9.995, 3.309, 21.261], [-11.619, 4.232, 22.962], [-11.628, 6.094, 24.5], [-11.606, 6.1, 21.276], [-13.236, 7.031, 22.96], [-13.243, 8.899, 24.49], [-13.232, 8.896, 21.261], [-14.852, 9.837, 22.954], [-14.852, 11.704, 24.483], [-14.856, 11.704, 21.252], [-2.157, 7.475, 17.652], [-4.851, 4.663, 17.66], [-1.087, 3.742, 17.65], [-7.543, 1.863, 17.657], [-3.762, 0.935, 17.659], [-0.003, -0.003, 17.651], [-6.457, -1.858, 17.643], [-5.915, 8.394, 17.647], [-8.626, 5.588, 17.643], [-2.697, 5.294, 15.832], [-5.386, 2.488, 15.838], [-1.614, 1.559, 15.832], [-8.08, -0.309, 15.829], [-4.302, -1.243, 15.833], [-3.769, 9.023, 15.821], [-7.005, -4.042, 15.836], [-6.466, 6.219, 15.834], [-9.161, 3.418, 15.828], [-8.622, -2.489, 14.016], [-3.234, 3.113, 14.018], [-7.542, -6.22, 14.016], [-5.922, 0.312, 14.018], [-2.154, -0.617, 14.012], [-9.695, 1.243, 14.008], [-4.848, -3.422, 14.019], [-4.313, 6.843, 14.012], [-7.002, 4.041, 14.018], [-2.155, 7.466, 10.813], [-4.85, 4.666, 10.813], [-1.078, 3.733, 10.813], [-7.544, 1.867, 10.813], [-3.772, 0.933, 10.813], [0.0, 0.0, 10.813], [-6.466, -1.867, 10.813], [-5.927, 8.4, 10.813], [-8.621, 5.6, 10.813], [-2.694, 5.289, 9.0], [-5.388, 2.489, 9.0], [-1.616, 1.556, 9.0], [-8.082, -0.311, 9.0], [-4.311, -1.244, 9.0], [-3.772, 9.022, 9.0], [-7.005, -4.044, 9.0], [-6.466, 6.222, 9.0], [-9.16, 3.422, 9.0], [-8.621, -2.489, 7.176], [-3.233, 3.111, 7.176], [-7.544, -6.222, 7.176], [-5.927, 0.311, 7.176], [-2.155, -0.622, 7.176], [-9.699, 1.244, 7.176], [-4.85, -3.422, 7.176], [-4.311, 6.844, 7.176], [-7.005, 4.044, 7.176]]}}, {"contact_thickness": "2 layers", "contact_strains": [0.0193, 0.0193], "area_A2": 171.99, "weight": 0.579, "values": {"electron_barrier_eV": 1.674, "hole_barrier_eV": 0.256, "work_function_of_slab_underside_eV": 5.074, "vacuum_level_change_on_adding_sheet_eV": 0.609, "rigid_work_of_separation_J_per_m2": 0.263, "spacing_between_outer_planes_A": 3.598}, "largest_force_eV_per_A": 0.006, "structure_from_learned_potential": {"cell_A": [[-1.616, -13.999, 0.0], [11.315, -8.4, 0.0], [0.0, 0.0, 31.186]], "symbols": ["W", "S", "Se", "W", "S", "Se", "W", "S", "Se", "W", "S", "Se", "W", "S", "Se", "W", "S", "Se", "W", "S", "Se", "W", "S", "Se", "W", "S", "Se", "W", "S", "Se", "W", "S", "Se", "W", "S", "Se", "W", "S", "Se", "W", "S", "Se", "W", "S", "Se", "W", "S", "Se", "W", "S", "Se", "W", "S", "Se", "W", "S", "Se", "Te", "Te", "Te", "Te", "Te", "Te", "Te", "Te", "Te", "Te", "Te", "Te", "Zr", "Zr", "Zr", "Zr", "Zr", "Zr", "Zr", "Zr", "Zr", "Zr", "Zr", "Zr", "Te", "Te", "Te", "Te", "Te", "Te", "Te", "Te", "Te", "Te", "Te", "Te", "Te", "Te", "Te", "Te", "Te", "Te", "Te", "Te", "Te", "Te", "Te", "Te", "Zr", "Zr", "Zr", "Zr", "Zr", "Zr", "Zr", "Zr", "Zr", "Zr", "Zr", "Zr", "Te", "Te", "Te", "Te", "Te", "Te", "Te", "Te", "Te", "Te", "Te", "Te"], "positions_A": [[12.23, -35.861, 22.599], [12.223, -33.996, 24.13], [12.238, -33.994, 20.902], [10.612, -33.061, 22.594], [10.617, -31.199, 24.128], [10.612, -31.189, 20.899], [8.998, -30.261, 22.609], [9.006, -28.406, 24.159], [8.992, -28.378, 20.936], [17.08, -38.663, 22.605], [17.072, -36.809, 24.156], [17.097, -36.78, 20.933], [15.465, -35.863, 22.623], [15.448, -34.0, 24.16], [15.484, -33.994, 20.938], [13.845, -33.063, 22.612], [13.839, -31.192, 24.136], [13.853, -31.203, 20.909], [12.229, -30.261, 22.598], [12.241, -28.398, 24.133], [12.217, -28.387, 20.906], [10.614, -27.459, 22.625], [10.63, -25.596, 24.162], [10.595, -25.587, 20.939], [8.996, -24.66, 22.655], [9.001, -22.781, 24.166], [8.988, -22.809, 20.944], [18.698, -35.861, 22.648], [18.695, -33.997, 24.186], [18.7, -33.992, 20.965], [17.078, -33.063, 22.652], [17.069, -31.183, 24.164], [17.087, -31.215, 20.941], [15.46, -30.263, 22.611], [15.46, -28.387, 24.126], [15.463, -28.407, 20.897], [13.845, -27.46, 22.59], [13.854, -25.597, 24.124], [13.838, -25.588, 20.895], [12.23, -24.659, 22.61], [12.236, -22.792, 24.138], [12.22, -22.794, 20.911], [10.612, -21.86, 22.616], [10.615, -19.987, 24.132], [10.61, -20.004, 20.904], [8.995, -19.063, 22.6], [8.996, -17.2, 24.134], [9.003, -17.192, 20.907], [18.692, -30.262, 22.632], [18.691, -28.381, 24.137], [18.698, -28.415, 20.911], [17.077, -27.463, 22.592], [17.074, -25.599, 24.122], [17.09, -25.594, 20.894], [15.464, -24.662, 22.588], [15.455, -22.805, 24.132], [15.477, -22.785, 20.905], [0.027, 0.011, 17.291], [-0.792, -7.002, 17.29], [1.644, -3.738, 17.29], [0.827, -10.726, 17.297], [3.253, -7.46, 17.296], [5.675, -4.193, 17.294], [2.443, -14.465, 17.296], [4.859, -11.189, 17.29], [7.295, -7.912, 17.29], [6.47, -14.929, 17.288], [8.905, -11.662, 17.279], [8.098, -18.653, 17.296], [0.286, -15.401, 15.563], [1.1, -8.401, 15.562], [3.526, -5.138, 15.556], [2.706, -12.133, 15.562], [5.14, -8.864, 15.563], [7.565, -5.59, 15.556], [4.322, -15.866, 15.554], [6.747, -12.597, 15.56], [9.181, -9.325, 15.566], [8.368, -16.326, 15.559], [10.798, -13.068, 15.564], [9.988, -20.057, 15.563], [0.555, -13.061, 13.834], [1.363, -6.064, 13.832], [3.785, -2.796, 13.829], [2.982, -9.794, 13.834], [5.408, -6.529, 13.829], [6.214, -17.258, 13.827], [4.593, -13.525, 13.83], [7.023, -10.257, 13.834], [7.834, -20.992, 13.833], [8.638, -13.992, 13.832], [11.063, -10.728, 13.835], [10.256, -17.726, 13.832], [0.0, 0.0, 10.463], [-0.808, -7.0, 10.463], [1.616, -3.733, 10.463], [0.808, -10.733, 10.463], [3.233, -7.466, 10.463], [5.658, -4.2, 10.463], [2.425, -14.466, 10.463], [4.85, -11.199, 10.463], [7.274, -7.933, 10.463], [6.466, -14.933, 10.463], [8.891, -11.666, 10.463], [8.082, -18.666, 10.463], [0.269, -15.399, 8.731], [1.078, -8.4, 8.731], [3.502, -5.133, 8.731], [2.694, -12.133, 8.731], [5.119, -8.866, 8.731], [7.544, -5.6, 8.731], [4.311, -15.866, 8.731], [6.735, -12.599, 8.731], [9.16, -9.333, 8.731], [8.352, -16.332, 8.731], [10.777, -13.066, 8.731], [9.968, -20.066, 8.731], [0.539, -13.066, 7.0], [1.347, -6.066, 7.0], [3.772, -2.8, 7.0], [2.964, -9.8, 7.0], [5.388, -6.533, 7.0], [6.197, -17.266, 7.0], [4.58, -13.533, 7.0], [7.005, -10.266, 7.0], [7.813, -20.999, 7.0], [8.621, -13.999, 7.0], [11.046, -10.733, 7.0], [10.238, -17.732, 7.0]]}, "structure_after_dft": {"cell_A": [[-1.616, -13.999, 0.0], [11.315, -8.4, 0.0], [0.0, 0.0, 31.186]], "symbols": ["W", "S", "Se", "W", "S", "Se", "W", "S", "Se", "W", "S", "Se", "W", "S", "Se", "W", "S", "Se", "W", "S", "Se", "W", "S", "Se", "W", "S", "Se", "W", "S", "Se", "W", "S", "Se", "W", "S", "Se", "W", "S", "Se", "W", "S", "Se", "W", "S", "Se", "W", "S", "Se", "W", "S", "Se", "W", "S", "Se", "W", "S", "Se", "Te", "Te", "Te", "Te", "Te", "Te", "Te", "Te", "Te", "Te", "Te", "Te", "Zr", "Zr", "Zr", "Zr", "Zr", "Zr", "Zr", "Zr", "Zr", "Zr", "Zr", "Zr", "Te", "Te", "Te", "Te", "Te", "Te", "Te", "Te", "Te", "Te", "Te", "Te", "Te", "Te", "Te", "Te", "Te", "Te", "Te", "Te", "Te", "Te", "Te", "Te", "Zr", "Zr", "Zr", "Zr", "Zr", "Zr", "Zr", "Zr", "Zr", "Zr", "Zr", "Zr", "Te", "Te", "Te", "Te", "Te", "Te", "Te", "Te", "Te", "Te", "Te", "Te"], "positions_A": [[12.231, -35.86, 22.541], [12.222, -33.994, 24.069], [12.24, -33.996, 20.837], [10.615, -33.06, 22.531], [10.621, -31.2, 24.068], [10.614, -31.185, 20.835], [9.002, -30.259, 22.551], [9.012, -28.409, 24.107], [8.994, -28.372, 20.882], [17.083, -38.661, 22.553], [17.073, -36.809, 24.106], [17.098, -36.778, 20.881], [15.466, -35.864, 22.571], [15.445, -34.0, 24.108], [15.488, -33.995, 20.883], [13.847, -33.063, 22.554], [13.839, -31.195, 24.08], [13.858, -31.2, 20.849], [12.233, -30.26, 22.54], [12.245, -28.401, 24.081], [12.22, -28.383, 20.851], [10.619, -27.458, 22.576], [10.634, -25.594, 24.115], [10.594, -25.584, 20.891], [8.999, -24.658, 22.61], [9.004, -22.775, 24.118], [8.984, -22.809, 20.894], [18.701, -35.861, 22.6], [18.697, -33.996, 24.14], [18.7, -33.99, 20.922], [17.08, -33.062, 22.605], [17.07, -31.181, 24.116], [17.088, -31.214, 20.892], [15.462, -30.262, 22.561], [15.463, -28.387, 24.077], [15.464, -28.404, 20.846], [13.849, -27.459, 22.542], [13.857, -25.595, 24.076], [13.838, -25.588, 20.845], [12.232, -24.657, 22.562], [12.238, -22.786, 24.084], [12.218, -22.796, 20.854], [10.613, -21.857, 22.562], [10.619, -19.981, 24.073], [10.606, -20.003, 20.841], [8.998, -19.059, 22.543], [9.002, -17.198, 24.078], [9.001, -17.186, 20.846], [18.694, -30.259, 22.583], [18.696, -28.376, 24.086], [18.694, -28.412, 20.856], [17.08, -27.46, 22.543], [17.077, -25.596, 24.073], [17.088, -25.592, 20.841], [15.465, -24.661, 22.539], [15.454, -22.802, 24.079], [15.477, -22.788, 20.848], [0.021, 0.01, 17.261], [-0.803, -7.012, 17.264], [1.634, -3.743, 17.262], [0.816, -10.729, 17.273], [3.24, -7.467, 17.27], [5.667, -4.197, 17.272], [2.432, -14.464, 17.27], [4.841, -11.19, 17.264], [7.282, -7.916, 17.261], [6.459, -14.934, 17.265], [8.894, -11.666, 17.252], [8.093, -18.658, 17.27], [0.28, -15.402, 15.533], [1.088, -8.4, 15.529], [3.517, -5.137, 15.532], [2.694, -12.131, 15.529], [5.127, -8.861, 15.532], [7.554, -5.588, 15.532], [4.31, -15.865, 15.532], [6.732, -12.597, 15.535], [9.171, -9.324, 15.536], [8.354, -16.328, 15.532], [10.786, -13.071, 15.535], [9.978, -20.056, 15.53], [0.545, -13.065, 13.795], [1.355, -6.066, 13.797], [3.778, -2.801, 13.794], [2.971, -9.797, 13.794], [5.398, -6.53, 13.794], [6.202, -17.261, 13.793], [4.583, -13.53, 13.795], [7.012, -10.262, 13.801], [7.822, -20.994, 13.797], [8.625, -13.996, 13.8], [11.054, -10.733, 13.802], [10.244, -17.728, 13.794], [0.0, 0.0, 10.586], [-0.808, -7.0, 10.586], [1.616, -3.733, 10.586], [0.808, -10.733, 10.586], [3.233, -7.466, 10.586], [5.658, -4.2, 10.586], [2.425, -14.466, 10.586], [4.85, -11.199, 10.586], [7.274, -7.933, 10.586], [6.466, -14.933, 10.586], [8.891, -11.666, 10.586], [8.082, -18.666, 10.586], [0.269, -15.399, 8.853], [1.078, -8.4, 8.853], [3.502, -5.133, 8.853], [2.694, -12.133, 8.853], [5.119, -8.866, 8.853], [7.544, -5.6, 8.853], [4.311, -15.866, 8.853], [6.735, -12.599, 8.853], [9.16, -9.333, 8.853], [8.352, -16.332, 8.853], [10.777, -13.066, 8.853], [9.968, -20.066, 8.853], [0.539, -13.066, 7.116], [1.347, -6.066, 7.116], [3.772, -2.8, 7.116], [2.964, -9.8, 7.116], [5.388, -6.533, 7.116], [6.197, -17.266, 7.116], [4.58, -13.533, 7.116], [7.005, -10.266, 7.116], [7.813, -20.999, 7.116], [8.621, -13.999, 7.116], [11.046, -10.733, 7.116], [10.238, -17.732, 7.116]]}}], "notes_on_the_results": {"notes": ["the sheet is polar, so its ionisation energy and affinity are those of the side that faces the contact; on the free sheet's far side the vacuum level differs from that side's by +0.71 eV, in r²SCAN"]}, "run_times": ["starting structure from the learned potential PET-MAD, 2 runs (93 to 129 atoms): 34 to 38 s each on 16 vCPUs (AMD EPYC, Intel Xeon).", "r²SCAN+rVV10 relaxation in our DFT code (93 atoms): 1,261 s on 16 vCPUs (AMD EPYC).", "r²SCAN+rVV10 single point in our DFT code, 2 runs (93 to 129 atoms): 229 to 529 s each on 60 vCPUs (AMD EPYC, Intel Xeon).", "r²SCAN+rVV10 single points on the whole and its two parts in our DFT code (93 atoms): 282 s on 16 vCPUs (AMD EPYC).", "r²SCAN+rVV10 relaxation in our DFT code (129 atoms): 1,699 s on 60 vCPUs (AMD EPYC).", "r²SCAN+rVV10 single points on the whole and its two parts in our DFT code (129 atoms): 434 s on 60 vCPUs (AMD EPYC)."]}